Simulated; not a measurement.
{"formula": "TaN", "space_group": "Fm-3m", "property": "relaxed structure and ground state", "method": {"name": "r²SCAN", "program": "dft", "spin_orbit_shift_from": {"band gap": "r²SCAN+SOC", "formation energy": "r²SCAN+SOC"}, "in_general": "The crystal is relaxed with density functional theory in a plane-wave PAW code, using r²SCAN, a meta-GGA functional, with spin. DFT starts from a learned potential's guess (PET-MAD or PET-OMat) where that lies near the starting structure, and from the starting structure too where the guess goes far. A few collinear magnetic orders are tried wherever a moment survives, and the relaxation keeps the starting symmetry unless such an order lowers it. All this is at 0 K, for perfectly ordered crystals, without zero-point energy, spin–orbit coupling, a Hubbard U or long-range dispersion forces."}, "structure": {"cell": {"a": 4.396}, "sites": [["Ta", "4a", 0, 0, 0], ["N", "4b", 0.5, 0.5, 0.5]], "relaxed_in": "r²SCAN", "starting_structure": "a calculated one from the Materials Project", "before_relaxation": {"space_group": "Fm-3m", "cell": {"a": 4.423}, "sites": [["Ta", "4a", 0, 0, 0], ["N", "4b", 0.5, 0.5, 0.5]]}}, "values": {"volume_Å3_per_atom": 10.62, "density_g_per_cm3": 15.24, "formation_energy_eV_per_atom": -0.962, "cohesive_energy_eV_per_atom": 7.33, "band_gap_eV": 0.0, "formation_energy_with_spin_orbit_eV_per_atom": -0.951, "band_gap_with_spin_orbit_eV": 0.0, "magnetic_order": "none"}, "notes_on_the_results": {"notes": ["Relaxed TaN: space group Fm-3m, 2 atoms in the primitive cell, 10.62 Å³ per atom, 15.24 g/cm³", "Neighbours: Ta has 6 N at 2.20 Å and 12 Ta at 3.11 Å [TaN₆ octahedron]. N has 6 Ta at 2.20 Å.", "Formation energy: −0.962 eV per atom, from bcc Ta (space group Im-3m) and N₂ molecules.", "Cohesive energy: 7.33 eV per atom, from free atoms. The elements' own are Ta 7.96, N 4.79. The calculated values leave out spin–orbit coupling, which lowers the cohesive energy of this crystal by 0.23 eV per atom, to 7.10. That estimate combines the change in its formation energy with those in the elements' own cohesive energies.", "Magnetism: no moments. No lower state came from starting with parallel spins.", "Band gap (r²SCAN): none, so it is a metal. The density of states at the Fermi level, averaged over about 0.1 eV, is 0.37 per eV per atom.", "In r²SCAN it is a metal with spin–orbit coupling and without it. The coupling hardly changes the density of states at the Fermi level, though the value then rounds to 0.36.", "In r²SCAN the coupling raises the formation energy by 0.011 eV per atom, to −0.951."]}, "run_times": {"this_calculation": ["r²SCAN single point, 4 runs (2 atoms): from 2 s (432 k-points, spin-polarised) to 6 s (14×14×14 k-mesh, spin-polarised, light settings) on 4 vCPUs, summing to 14 s.", "r²SCAN relaxation, 2 runs (2 atoms, 4 steps): 5 s (16×16×16 k-mesh) and 22 s (21×21×21 k-mesh) on 4 vCPUs.", "r²SCAN single point with band energies (2 atoms, 2,000 k-points, bands at 298 k-points): 2 s on 4 vCPUs (AMD EPYC).", "r²SCAN single point with density of states (2 atoms, 19×19×19 k-mesh): 4 s on 4 vCPUs (AMD EPYC).", "r²SCAN+SOC single point with density of states (2 atoms, 19×19×19 k-mesh): 10 s on 4 vCPUs (AMD EPYC).", "Together these used 3.8 vCPU-minutes."]}}